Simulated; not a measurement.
{"formula": "YAg2CuF8", "space_group": "P-1", "property": "surface energy and work function", "of": {"face": "(0 0 1)", "terminations": ["0.5 Ag (out of AgF), with F at 0.76 Å, F at 1.68 Å, Y at 2.11 Å, F at 2.54 Å, F at 3.46 Å, AgF at 4.25 Å and F at 5.78 Å beneath it as cut", "Ag0.5F (out of AgF), with F at 1.52 Å beneath it as cut"]}, "method": {"name": "r²SCAN on a slab", "program": "dft", "known_error": "In our r²SCAN tests on four faces of Fe and Ni, work functions were 0.25 to 1.0 eV too low, and Fe's mean surface energy matched measurement; other magnets' are untested."}, "notes": ["The slab was started in the crystal's magnetic order, and no other was tried at the face.", "The surface stress is rough: in our test on one face of a metal, it went from 0.8 to 1.9 N/m with the mesh and the thickness.", "The moments are sizes, for each element's outermost atoms, however deep those lie. Each is within a sphere whose radius is about 0.4 of its atom's shortest bond, so a change in that bond at the face changes the value by that alone.", "The cut shares one plane's atoms unevenly between the two sides, and a face that ends in a whole plane can have very different values.", "The slab's two sides differ, so its energy and stress are their means, and any pair of numbers is in the order of the terminations.", "The slab is bare and stoichiometric. A learned potential (PET-OMat) chose its cut and starting positions, from which r²SCAN relaxed it, with its middle held. A reconstruction may have been missed, and no other thickness was tried.", "The remaining notes are on the crystal's structure and ground state.", "Without a U, r²SCAN can turn an insulating oxide or halide with moments into a metal.", "r²SCAN can give a metal moments that are too large, or that the real one lacks, and can choose the wrong order."], "values": {"mean_surface_energy_J_per_m2": 0.55, "work_function_eV": [6.99, 6.97], "mean_tensile_surface_stress_averaged_over_directions_N_per_m": 0.5, "outer_atoms_move_out_from_slab_middle_A": [{"Ag": -0.12}, {"F": {"least": -0.23, "greatest": -0.06}, "Ag": -0.14}], "moment_within_spheres_of_topmost_atoms_μB": [{"Ag": 0.05, "Cu": 0.72}, {"Ag": 0.13, "Cu": 0.52}], "their_moment_within_spheres_in_the_crystal_μB": [{"Ag": 0.31, "Cu": 0.71}, {"Ag": 0.31, "Cu": 0.71}]}, "structure": {"cell": {"a": 3.895, "b": 5.316, "c": 7.86, "alpha": 87.85, "beta": 89.47, "gamma": 87.26}, "sites": [["Ag", "2i", 0.4775, 0.4789, 0.2683], ["Y", "1a", 0, 0, 0], ["Cu", "1b", 0, 0, 0.5], ["F", "2i", 0.02, 0.1332, 0.277], ["F", "2i", 0.0216, 0.3374, 0.8281], ["F", "2i", 0.3764, 0.761, 0.4673], ["F", "2i", 0.4995, 0.7859, 0.9454]], "relaxed_in": "r²SCAN", "starting_structure": "a calculated one from the Alexandria database", "slab": {"atoms": 48, "thickness_A": 15.7, "surface_cell": {"a": 6.44, "b": 6.74, "gamma": 107.6}}}, "ground_state": {"method": "r²SCAN", "program": "dft", "energy_above_hull_meV_per_atom": 68, "magnetic_order": "ferrimagnetic"}, "notes_on_the_results": {"notes": ["The cut breaks 12.1 Ag–F (2.23 to 2.45 Å) and 4.8 Y–F (2.32 Å) bonds per nm², besides 4.8 Ag–F (2.62 to 2.73 Å) contacts, for the two new faces together.", "Another cut of this face gives 0.64 J/m².", "The remaining notes are on the crystal's structure and ground state.", "The ground state's Fermi level lies about 0.2 eV below a gap of about 1.1 eV, with 1 hole between them for every 12 atoms."]}, "run_times": {"this_property": ["The learned potential PET-OMat, first guess at the structure, which DFT may not use (12 atoms): 9 s on 4 vCPUs (Intel Xeon).", "The learned potential PET-OMat, screening and relaxations of candidate slabs, 3 runs (at most 96 atoms): from 2.3 min (1 face) to 7.6 min (13 faces) on 16 vCPUs, summing to 13 min.", "r²SCAN relaxation in a fixed cell, 6 runs (spin-polarised, cell with vacuum): from 4.8 min (48 atoms, 30 k-points, 7 steps) to 13 min (48 atoms, 36 k-points, 13 steps) on 16 vCPUs (Intel Xeon), summing to 49 min.", "r²SCAN single point, 10 runs (spin-polarised): from 1.7 min (12 atoms, 1,323 k-points) to 8.0 min (48 atoms, 81 k-points, cell with vacuum) on 16 vCPUs (Intel Xeon), summing to 45 min.", "Together these used 29 vCPU-hours.", "These runs were for 6 cuts of its faces together."]}}